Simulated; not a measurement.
{"formula": "CuZrI6", "space_group": "C2", "property": "relaxed structure and formation energy", "method": {"name": "r²SCAN+rVV10", "program": "our DFT code", "known_error": "On crystals of molecules or chains in our tests, it missed measured formation enthalpies by 0.07 eV per atom and volumes by 3% on average. Its competing phases and elements may have used any of our builds. Put on one zero, their energies agreed within 0.13 meV per atom in nine of ten, but about one magnetic run in fifty ended in another state."}, "notes": ["The values with spin–orbit coupling rest on a further run, with no atom moved and the spins started along c. All the others leave it out. In our tests on six compounds, our DFT code and VASP differed by 0.01 eV per atom on average in the coupling's effect on the formation energy.", "The hull is built from a list of measured and predicted phases of these elements, in the same method. Most of those were relaxed by a learned potential and then loosely by DFT, which in a few left the potential's cell as it was.", "In our tests the cohesive energies of 22 transition metals missed by 0.4 eV per atom on average, and a compound carries its elements' errors in proportion.", "A label such as I1 counts that element's sites, in the structure's order.", "Through its 4 I, Cu shares edges with 2 Zr. Through its 6 I, Zr shares edges with 2 Cu.", "Our list of phases has no other structure of this formula, so none was compared.", "r²SCAN binds monovalent Cu in halides too weakly against divalent Cu and the metal, by 0.3 to 0.5 eV for each Cu atom in our tests against measurement. So it makes the real CuCl, CuBr and CuI unstable, and halides with less Cu too stable.", "Its gap is called direct or indirect in the zone of the magnetic cell, which is twice as large as the crystal's primitive cell and folds its bands.", "Its band edges weren't searched for again with spin–orbit coupling, so its gap with that may be too wide. Its two gaps alone don't show whether spin–orbit coupling has inverted the bands.", "Without a U, the gap in r²SCAN+rVV10 of a compound with moments on an open d shell can be several times too narrow.", "With spin–orbit coupling a gap in r²SCAN+rVV10 is usually too narrow, unless the bands are inverted, so it needn't be nearer the real one than the gap without.", "r²SCAN+rVV10 can choose the wrong magnetic order, or give one to a crystal that really has none."], "values": {"formation_energy_eV_per_atom": -0.691, "energy_above_hull_meV_per_atom": 35, "cohesive_energy_eV_per_atom": 3.05, "band_gap_eV": 0.37, "gap_is_direct": false, "least_direct_gap_eV": 0.39, "density_g_per_cm3": 4.95, "volume_Å3_per_atom": 38.39, "magnetic_order": "antiferromagnetic", "kind_of_order_is_decided_in_this_method": true, "net_moment_μB_per_formula_unit": 0.0, "formation_energy_with_spin_orbit_eV_per_atom": -0.681, "band_gap_with_spin_orbit_eV": 0.2, "dimensions_of_bonding": 1, "is_polar": true, "nearest_neighbours_Å": {"Cu–I": 2.57, "Zr–I": 2.74}, "neighbours": {"Cu": "4 I (2 at 2.57 and 2 at 2.60 Å) [CuI₄, with angles of 97, 98, 133 and 140°]", "Zr": "6 I (2 at 2.74, 2 at 2.88 and 2 at 2.99 Å) [ZrI₆ octahedron, angles 83 to 97°]", "I1": "1 Cu at 2.57 Å and 1 Zr at 2.99 Å (Cu–I–Zr 83°)", "I2": "1 Zr at 2.74 Å", "I3": "1 Cu at 2.60 Å and 1 Zr at 2.88 Å (Cu–I–Zr 85°)"}, "shortest_distances_of_other_pairs_Å": {"Cu–Zr": 3.69}, "lowest_mixture_of_other_formulas": [{"formula": "ZrI4", "space_group": "P2/c", "share_of_atoms": 0.625, "formation_energy_eV_per_atom": -1.061, "structure_is_from": "the Materials Project"}, {"formula": "Cu3I4", "space_group": "P-43m", "share_of_atoms": 0.292, "formation_energy_eV_per_atom": -0.217, "structure_is_from": "OQMD"}, {"formula": "I2", "share_of_atoms": 0.083}], "energy_above_that_mixture_meV_per_atom": 35}, "structure": {"cell": {"a": 7.156, "b": 12.704, "c": 6.88, "beta": 100.87}, "sites": [["Cu", "2a", 0, 0, 0], ["Zr", "2b", 0, 0.1048, 0.5], ["I", "4c", 0.198, 0.9315, 0.7516], ["I", "4c", 0.2231, 0.25, 0.7316], ["I", "4c", 0.2209, 0.5809, 0.7484]], "relaxed_in": "r²SCAN+rVV10", "before_relaxation": {"source": "a calculated one, made by putting other elements into a structure from the Materials Project or the Crystallography Open Database and relaxing it with the learned potential PET-OMat", "space_group": "C2", "cell": {"a": 7.995, "b": 13.832, "c": 7.064, "beta": 106.99}, "sites": [["Cu", "2a", 0, 0, 0], ["Zr", "2b", 0, 0.1063, 0.5], ["I", "4c", 0.178, 0.9438, 0.7705], ["I", "4c", 0.2162, 0.2369, 0.744], ["I", "4c", 0.2459, 0.574, 0.7139]]}}, "notes_on_the_results": {"notes": ["DFT reaches this structure both by itself and after a learned potential has taken the relaxation's first steps. No distortion of lower symmetry was looked for, except any that an order of spins or orbitals brings, so the crystal may be unstable against one.", "The strongest bonds, judged by their lengths, form chains, and the shortest contact between those is Cu–I at 4.01 Å.", "The formation energy is relative to fcc Cu, ω-Zr (lower in r²SCAN+rVV10 than its usual form) and solid I₂."]}, "run_times": {"relaxation_and_ground_state": ["Our DFT code, r²SCAN+rVV10 single point, 4 runs (8 atoms): from 7 s (64 k-points, light settings) to 20 s (24 k-points, spin-polarised) on 4 vCPUs (AMD EPYC), summing to 58 s.", "Our DFT code, r²SCAN+rVV10 single point, 13 runs (spin-polarised): from 13 s (16 atoms, 45 k-points, light settings) to 41 s (16 atoms, 32 k-points, light settings) on 16 vCPUs, summing to 5.8 min.", "Our DFT code, r²SCAN+rVV10 relaxation, 6 runs (spin-polarised): from 13 s (8 atoms, 36 k-points, 2 steps) to 60 s (16 atoms, 72 k-points, 2 steps) on 16 vCPUs (Intel Xeon), summing to 3.4 min.", "Our DFT code, r²SCAN+rVV10 single point with band energies, 4 runs (16 atoms, spin-polarised): from 27 s (18 k-points, bands at 12 k-points) to 2.4 min (72 k-points, bands at 88 k-points) on 16 vCPUs (Intel Xeon), summing to 5.0 min.", "Our DFT code, r²SCAN+rVV10+SOC single point with band energies (16 atoms, 18 k-points, bands at 12 k-points): 94 s on 16 vCPUs (Intel Xeon).", "Together these used 4.3 vCPU-hours."]}}